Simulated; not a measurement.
{"formula": "Mg2ScTaN4", "space_group": "P2/m", "property": "electric field gradients and quadrupole couplings", "method": {"name": "r²SCAN", "program": "dft", "known_error": "In our tests on 74 crystals, 83 quadrupole couplings of various elements lay typically 10% from the measured ones, and within 25% four times in five, though small ones can be far off."}, "notes": ["The gradients are for atoms at rest. Vzz is the tensor's principal value of largest size. A coupling is the size of eQVzz/h, for the isotope's tabulated quadrupole moment Q (Stone, IAEA, INDC(NDS)-0833, 2021). A site's number counts its element's sites in the structure's order.", "Spin–orbit coupling is left out, which can move the gradients at and beside Ta. In our tests it moved some heavy elements' by next to nothing, and Bi's in Bi₂Se₃ by over half."], "caution": "Some of these results are doubtful; see the notes after them.", "structure": {"cell": {"a": 5.36, "b": 3.119, "c": 5.409, "beta": 109.32}, "sites": [["Mg", "1a", 0, 0, 0], ["Mg", "1f", 0, 0.5, 0.5], ["Sc", "1e", 0.5, 0.5, 0], ["Ta", "1g", 0.5, 0, 0.5], ["N", "2m", 0.265, 0, 0.7409], ["N", "2n", 0.2662, 0.5, 0.2662]], "relaxed_in": "r²SCAN", "starting_structure": "a calculated one from the Alexandria database"}, "values": {"sites": {"Mg1": {"Vzz_1e21_V_per_m2": -0.27, "asymmetry": 0.25, "isotope": "25Mg", "quadrupole_coupling_size_MHz": 1.29, "highest_NQR_line_MHz": 0.381}, "Mg2": {"Vzz_1e21_V_per_m2": 0.131, "asymmetry": 0.68, "isotope": "25Mg", "quadrupole_coupling_size_MHz": 0.63, "highest_NQR_line_MHz": 0.176}, "Sc": {"Vzz_1e21_V_per_m2": 1.12, "asymmetry": 0.18, "Vzz_axis": "at 77° to its shortest bond (to N)", "isotope": "45Sc", "quadrupole_coupling_size_MHz": 5.95, "highest_NQR_line_MHz": 1.27}, "Ta": {"Vzz_1e21_V_per_m2": -18.8, "asymmetry": 0.17, "isotope": "181Ta", "quadrupole_coupling_size_MHz": 1439, "highest_NQR_line_MHz": 307}, "N1": {"Vzz_1e21_V_per_m2": -0.34, "asymmetry": 0.83, "isotope": "14N", "quadrupole_coupling_size_MHz": 0.166, "highest_NQR_line_MHz": 0.159}, "N2": {"Vzz_1e21_V_per_m2": -1.4, "asymmetry": 0.14, "isotope": "14N", "quadrupole_coupling_size_MHz": 0.691, "highest_NQR_line_MHz": 0.543}}}, "ground_state": {"method": "r²SCAN", "program": "dft", "energy_above_hull_meV_per_atom": 24, "magnetic_order": "none"}, "notes_on_the_results": {"notes": ["Where the asymmetry is near 1, Vzz's sign and axis say little.", "The remaining notes are on the crystal's structure and ground state.", "At its size, the gap in r²SCAN is typically 20 to 40% too narrow, by our tests, and can be under half the real one."]}, "run_times": {"this_property": ["r²SCAN single point with electric field gradients (8 atoms, 420 k-points): 11 s on 4 vCPUs (AMD EPYC)."]}}